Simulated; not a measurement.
{"formula": "MgTi3S6", "space_group": "P-3m1", "property": "plasma frequency and Fermi velocity", "method": {"name": "r²SCAN+rVV10", "program": "The DFT code and BoltzTraP2 26.3.1", "known_error": "In our tests on 28 metals, its plasma frequencies missed the measured ones by 13% in the median and were mostly too high, most of all in the magnets Fe and FeSn, at 1.7 and 2.6 times the measured."}, "notes": ["BoltzTraP2 interpolated the bands from 2327 irreducible k-points. The sums over the Fermi surface are at 300 K, without spin–orbit coupling. The plasma frequency is Drude's, unscreened. All electrons are taken to have one mean free path λ, which isn't calculated. Correlations that make electrons heavier are left out.", "These are the figures of the magnetic order that is given, and can change much with that order.", "The remaining notes are on the crystal's structure and ground state.", "Without a U, r²SCAN+rVV10 can turn an insulating sulfide or selenide with moments into a metal, as r²SCAN did GaV₄S₈ in our tests, though most such metals had no gap in HSE06 either.", "r²SCAN+rVV10 can give a metal moments that are too large, or that the real one lacks, and can choose the wrong order."], "caution": "Some of these results are doubtful; see the notes after them.", "values": {"plasma_frequency_eV": 1.42, "rms_fermi_velocity_1e5_m_per_s": 2.27, "resistivity_times_mean_free_path_1e-16_ohm_m2": 58.3, "lowest_plasma_frequency_eV": 0.08, "highest_plasma_frequency_eV": 1.74, "resistivity_times_mean_free_path_along_best_axis_1e-16_ohm_m2": 38.9, "resistivity_times_mean_free_path_along_worst_axis_1e-16_ohm_m2": null, "spin_polarisation_of_current_percent": 72}, "structure": {"cell": {"a": 3.481, "c": 17.582}, "sites": [["Mg", "1a", 0, 0, 0], ["Ti", "1b", 0, 0, 0.5], ["Ti", "2c", 0, 0, 0.182], ["S", "2d", "1/3", "2/3", 0.0886], ["S", "2d", "1/3", "2/3", 0.4215], ["S", "2d", "1/3", "2/3", 0.7454]], "relaxed_in": "r²SCAN+rVV10", "starting_structure": "a calculated one from the Materials Project"}, "ground_state": {"method": "r²SCAN+rVV10", "program": "dft", "energy_above_hull_meV_per_atom": 99, "magnetic_order": "ferromagnetic", "kind_of_order_is_decided_in_this_method": false}, "notes_on_the_results": {"notes": ["The plasma frequency is 1.74 eV in the ab plane and 0.08 along c, with a root mean square of 1.42.", "The resistivity times λ is 38.9 × 10⁻¹⁶ Ω m² in the ab plane and 14000 along c, with a harmonic mean of 58.3. A product of over 999 isn't given as a value, since it is only rough, and the k-mesh's noise can make it far too low.", "The mean plasma frequency is 1.32 eV for the majority spin and 0.53 eV for the minority spin, which add in squares. In these sums the two spins have 0.21 and 0.06 states per eV and atom, with root-mean-square velocities of 2.39 and 1.82 × 10⁵ m/s. With one relaxation time, the current's spin polarisation is 72%, in favour of the majority spin.", "A plasma frequency under 0.2 eV may be mostly the k-mesh's noise.", "In this method it has few carriers, whose number rests on a slight overlap of the bands, so these figures are only rough.", "The remaining notes are on the crystal's structure and ground state.", "The crystal's relaxation moved far from the starting structure.", "Learned potentials relaxed some other structures of this formula and put them higher, and DFT didn't calculate them, so one may still be lower.", "The magnetic order is undecided, since the lowest states are too close to rank with confidence."]}, "run_times": {"this_property": ["r²SCAN+rVV10 single point with band energies, 12 runs (10 atoms, 768 k-points, spin-polarised): from 19 s (bands at 338 k-points) to 59 s (bands at 503 k-points) on 16 vCPUs (Intel Xeon), summing to 6.8 min.", "BoltzTraP2, band interpolation and Boltzmann transport, 5 runs (10 atoms, 10 bands): from 4 s (150 irreducible k-points) to 35 s (2,327 irreducible k-points) on 4 vCPUs (Intel Xeon), summing to 57 s.", "Together these used 1.9 vCPU-hours."]}}